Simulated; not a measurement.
{"title": "Dissociative adsorption, on bare Co(0001): BH₃ monomer dissociates at its bond to H", "sort": "dissociative adsorption", "process": "Steps of this sort occur in chemical vapour and atomic layer deposition. These molecules and this surface are one of many combinations that were calculated for comparison, and need not be a working process.", "equation": "BH₃ → BH₂* + H*", "notation": "A star marks what is bound to the surface. BH₃ arrives as a monomer. Such compounds can form dimers or chains, and the energies leave out what it takes to part those.", "surface": "bare Co(0001)", "molecules": ["BH₃, borane"], "series": [{"series": "on several surfaces: BH₃ monomer dissociates at its bond to H", "what_changes": "the surface", "here": "bare Co(0001)"}, {"series": "on bare Co(0001): BL₃ dissociates at its bond to L", "what_changes": "the ligand L", "here": "H (monomer)"}], "method": {"slab": "The slab was cut from the bulk crystal, with 4 atomic layers. The lowest 2 are held at the bulk's places. The cell has r²SCAN+rVV10's own lattice constants. For this record DFT relaxed all but the 32 held atoms of the slab's 64 (Co₆₄), in a periodic cell of 9.85 by 9.85 Å at 120° (0.84 nm²) that is 22.5 Å high.", "dft": "Plane-wave PAW DFT in our DFT code, with a cutoff of 510 eV (around which the plane waves fade out), a 3×3 mesh of k-points shifted from Γ by 0.5 and 0.5 of a step, Gaussian smearing of 0.2 eV and a dipole correction. Each gas is one molecule in a box, at the same cutoff. Structures were converged on r²SCAN+rVV10's own forces, to 0.03 eV/Å unless a doubt says otherwise, by our optimiser, in which a learned potential only chooses the next point. Each energy is then a single point with a search for lower electronic states, magnetic ones included. That search keeps the metal's magnetic order.", "search": "Paths were searched with the potential PET-OMat (PET-OMat-S 1.0, learned from PBE with spin), with D3(BJ) added. From 4 choices of reacting atoms it relaxed 224 poses with the bonds half made, tried to climb from 32 of them to saddles, and drove the bonds from 20 other starts, and found 36 paths, repeats included. The choices were of these sorts: over one Co atom; with the molecule's B brought to a Co atom bonded to nine Co, and its H to a Co atom bonded to nine Co. A second learned potential made 157 further searches for saddles and relaxed 200 poses of the adsorbed gas. 9 of the lowest paths were then tried in DFT. The record gives one that runs downhill from the gas if there is one, and otherwise the lowest, preferring those without side reactions. Each saddle has a negative curvature in DFT, and was followed down on both sides. A lower path, or another reaction altogether, may exist. Any barrier between the gas and the path's start wasn't searched for in DFT.", "zero_point_terms": "They are harmonic, from the vibrations of 5 atoms at and around the reacting bonds, with all the others held. Each is for r²SCAN+rVV10's own states, and needn't suit a method whose value is between others.", "warnings": "The optimiser's points go through the program's interface for dynamics, which can warn of a trajectory's energy whenever the search jumps to an unrelated structure. A real change of electronic state at a given structure shows against its single point, and is then listed as a doubt."}, "known_errors": ["This sort of step missed our check against measurements. Against 10 barriers from the gas to the dissociation of H₂, CH₄ and NH₃ on elemental metals, derived from experiments, r²SCAN+rVV10 was off by 0.34 eV on average (55% of their mean size), and too low in 9. Of 24 differences over 0.3 eV between those cases, r²SCAN+rVV10 had the right sign in 24, and was off by 0.26 eV (35%) on average. Most of the references are for a rigid face, where ours relaxes. That of H₂ on Ru is on the way in from the gas, where ours is a later saddle. No precursor was checked.", "In 97 random steps of this kind, searched with one potential, a second search with twice the tries found a path more than 0.1 eV lower, or one with no barrier, in 16, where barriers averaged 0.9 eV. Three slower ones hadn't ended, and neither search can find a mechanism that wasn't among its routes.", "On our structures, mostly of non-metals, VASP's single points repeated 133 of r²SCAN+rVV10's barriers to 0.008 eV on average (1% of their mean size), and 159 reaction energies to 0.012 eV (1%). A finer k-mesh moved such values by under 0.01 eV on average (under 1%), and by 0.17 eV at most.", "Energies are electronic ones, extrapolated to no smearing, with no zero-point, thermal or entropy terms and no spin–orbit coupling. They hold for this slab and coverage, and the slab's size wasn't varied for this case."], "reacting_bonds": {"site_and_mechanism": "over one Co atom", "bonds_to_break": ["B65–H66"], "pairs_that_the_search_drew_together": ["B65–Co52", "H66–Co52"]}, "outcome": "One saddle was found on the path.", "values": [{"quantity": "barrier", "definition": "The energy of the saddle less that of the path's start.", "eV": {"r²SCAN+rVV10": 0.29, "rev-vdW-DF2": 0.3, "RPBE": 0.25}, "agreement": "The slab's 2 methods with dispersion span 0.01 eV, or 3% of r²SCAN+rVV10's value.", "zero_point_term_to_add_eV": {"r²SCAN+rVV10": -0.09}}, {"quantity": "saddle's energy from the gas", "definition": "The energy of the saddle less that of the reactants apart. It's negative where the saddle lies below the gas's level.", "eV": {"r²SCAN+rVV10": -2.12, "rev-vdW-DF2": -1.98, "RPBE": -1.38}, "zero_point_term_to_add_eV": {"r²SCAN+rVV10": -0.04}}, {"quantity": "reverse barrier", "definition": "The energy of the saddle less that of the path's end.", "eV": {"r²SCAN+rVV10": 0.22, "rev-vdW-DF2": 0.22, "RPBE": 0.19}, "agreement": "The slab's 2 methods with dispersion span 0.00 eV, or 0% of r²SCAN+rVV10's value.", "zero_point_term_to_add_eV": {"r²SCAN+rVV10": -0.03}}, {"quantity": "adsorption energy", "definition": "The energy of the path's start less that of the reactants apart. It's negative where the gas binds, before it reacts. Only places near the reacting sites were searched.", "eV": {"r²SCAN+rVV10": -2.41, "rev-vdW-DF2": -2.28, "RPBE": -1.63}, "zero_point_term_to_add_eV": {"r²SCAN+rVV10": 0.06}}, {"quantity": "reaction energy", "definition": "The energy of the path's end less that of the reactants apart. It's negative where the step releases energy. The product is the minimum in which this path ends, and may not be the lowest.", "eV": {"r²SCAN+rVV10": -2.34, "rev-vdW-DF2": -2.2, "RPBE": -1.58}, "zero_point_term_to_add_eV": {"r²SCAN+rVV10": -0.01}}, {"quantity": "reaction energy to the lowest product found", "definition": "The same equation's energy, to the lowest product of a separate search over sites and conformers, which a learned potential proposed and DFT relaxed. No path to that product was calculated. This case's series take this value. Its route or site, before it relaxed: with the molecule's B brought to a Co atom bonded to nine Co, and its H to a Co atom bonded to nine Co. In it B65 is bonded to H66, H68, Co63, Co52 and Co64; H67 is bonded to Co64, Co61 and Co60.", "eV": {"r²SCAN+rVV10": -2.4, "rev-vdW-DF2": -2.23, "RPBE": -1.62}}], "rate_constants": {"about": "log₁₀ of rates in s⁻¹ over one saddle at one site, by harmonic transition-state theory. Each takes its method's energies, and r²SCAN+rVV10's quantum vibrations of the atoms that the zero-point terms cover, with those under 50 cm⁻¹ raised to that. The spread is that of the methods with dispersion. It isn't the whole error, since tunnelling, other paths, anharmonic motion and the other atoms' entropy are left out. None is given where a barrier is too low for the theory, or from a molecule that the method binds by under 3kT. They haven't been checked against measurements, and aren't rates of growth or etching.", "tables": [{"of": "From the path's start over the saddle. The molecule can desorb instead, so this doesn't rank gases by how readily they react.", "rates": [{"celsius": 100, "log10_per_second": {"r²SCAN+rVV10": 10.4, "rev-vdW-DF2": 10.3, "RPBE": 11.0}, "spread_in_decades": 0.1}, {"celsius": 200, "log10_per_second": {"r²SCAN+rVV10": 11.1, "rev-vdW-DF2": 11.0, "RPBE": 11.6}, "spread_in_decades": 0.1}, {"celsius": 300, "log10_per_second": {"r²SCAN+rVV10": 11.5, "rev-vdW-DF2": 11.5, "RPBE": 11.9}, "spread_in_decades": 0.0}, {"celsius": 400, "log10_per_second": {"r²SCAN+rVV10": 11.9, "rev-vdW-DF2": 11.8, "RPBE": 12.2}, "spread_in_decades": 0.1}]}, {"of": "Backwards from the path's end over the saddle.", "rates": [{"celsius": 100, "log10_per_second": {"r²SCAN+rVV10": 10.2, "rev-vdW-DF2": 10.2, "RPBE": 10.6}, "spread_in_decades": 0.0}, {"celsius": 200, "log10_per_second": {"r²SCAN+rVV10": 10.8, "rev-vdW-DF2": 10.8, "RPBE": 11.1}, "spread_in_decades": 0.0}, {"celsius": 300, "log10_per_second": {"r²SCAN+rVV10": 11.2, "rev-vdW-DF2": 11.3, "RPBE": 11.5}, "spread_in_decades": 0.1}, {"celsius": 400, "log10_per_second": {"r²SCAN+rVV10": 11.5, "rev-vdW-DF2": 11.5, "RPBE": 11.7}, "spread_in_decades": 0.0}]}]}, "notes": ["In the potential, 1 of the 36 paths that were found reached the product with no saddle."], "states": {"about": "All of these are r²SCAN+rVV10's, unless a key names another method. An atom's number is its place in the cell, and a bonded neighbour is any atom within about 1.3 times the sum of the covalent radii, which at a saddle can be a mere contact. Energies count from the surface before the step, with any arriving gas far away. An imaginary wavenumber is from DFT's curvature along a direction that the optimiser's model gave, so its size is a lower limit. Stiff vibrations are the harmonic ones above 1300 cm⁻¹, of the atoms around the reacting bonds alone. Atoms' moments are Hirshfeld's. Where a molecule has no bound empty level, its LUMO is a state of its box. A d band's centre is taken from 10 eV below the Fermi level to 5 eV above. The dipole is the whole cell's, and is positive where its positive end is on top.", "in_order": [{"state": "the surface before the step", "is": "a minimum", "bonded_neighbours_Å": {"Co52": "9 Co at 2.39 to 2.46"}, "bader_charges_e": {"Co52": -0.02}, "moments_muB": {"cell": 114.57, "Co52": 1.8}, "work_function_eV": 5.11, "d_band_centres_from_the_fermi_level_eV": {"Co52": -1.72}, "cell's_moment_by_method_muB": {"r²SCAN+rVV10": 114.6, "rev-vdW-DF2": 106.6, "RPBE": 107.5}, "dipole_e_Å": 0.02}, {"state": "the arriving gas", "is": "a molecule of BH₃", "lengths_Å": {"B65–H66": 1.19}, "stiff_vibrations_per_cm": [2562, 2691, 2692], "bonded_neighbours_Å": {"B65": "H67 1.19, H68 1.19, H66 1.19", "H66": "B65 1.19"}, "bader_charges_e": {"B65": 1.94, "H66": -0.65}, "homo_lumo_gap_eV": {"r²SCAN+rVV10": 6.27}}, {"state": "the path's start", "is": "a minimum", "energy_eV": -2.41, "lengths_Å": {"B65–H66": 1.27, "B65–Co52": 2.05, "H66–Co52": 1.79}, "stiff_vibrations_per_cm": [2033, 2094, 2099], "bonded_neighbours_Å": {"Co52": "H66 1.79, B65 2.05, 9 Co at 2.43 to 2.54", "B65": "H68 1.27, H67 1.27, H66 1.27, Co52 2.05, Co53 2.05, Co49 2.05", "H66": "B65 1.27, Co52 1.79"}, "bader_charges_e": {"Co52": 0.07, "B65": 1.2, "H66": -0.55, "sum over the atoms from the gas": -0.45}, "moments_muB": {"cell": 114.49, "Co52": 1.6, "B65": 0.02, "H66": 0.0}, "work_function_eV": 4.9, "dipole_e_Å": 0.12, "other_bonds_since_the_reactants": "Co49–B65, Co49–H67, Co53–B65 and Co53–H68 formed"}, {"state": "the saddle", "is": "a saddle", "energy_eV": -2.12, "lengths_Å": {"B65–H66": 1.71, "B65–Co52": 2.01, "H66–Co52": 1.59}, "imaginary_wavenumber_per_cm": 646, "stiff_vibrations_per_cm": [1411, 1558, 1797, 2594], "bonded_neighbours_Å": {"Co52": "H66 1.59, B65 2.01, 9 Co at 2.43 to 2.57", "B65": "H68 1.20, H67 1.31, Co49 2.00, Co52 2.01, Co53 2.29", "H66": "Co52 1.59"}, "bader_charges_e": {"Co52": -0.02, "B65": 0.91, "H66": -0.27, "sum over the atoms from the gas": -0.45}, "moments_muB": {"cell": 114.32, "Co52": 1.38, "B65": -0.05, "H66": -0.01}, "work_function_eV": 5.0, "dipole_e_Å": 0.07, "other_bonds_since_the_reactants": "Co49–B65, Co49–H67 and Co53–B65 formed"}, {"state": "the path's end", "is": "a minimum", "energy_eV": -2.34, "lengths_Å": {"B65–H66": 2.67, "B65–Co52": 2.16, "H66–Co52": 1.71}, "stiff_vibrations_per_cm": [1371, 1832, 2601], "bonded_neighbours_Å": {"Co52": "H66 1.71, B65 2.16, 9 Co at 2.44 to 2.52", "B65": "H68 1.20, H67 1.31, Co49 1.94, Co53 2.08, Co52 2.16", "H66": "Co63 1.71, Co52 1.71, Co64 1.78"}, "bader_charges_e": {"Co52": 0.1, "B65": 0.82, "H66": -0.34, "sum over the atoms from the gas": -0.61}, "moments_muB": {"cell": 114.22, "Co52": 1.57, "B65": -0.1, "H66": -0.01}, "work_function_eV": 5.03, "dipole_e_Å": 0.06, "other_bonds_since_the_reactants": "Co49–B65, Co49–H67, Co53–B65, Co63–H66 and Co64–H66 formed"}]}, "structures": {"about": "Positions in Å of the reacting groups and the atoms that hold them, with the vacuum along +z. The slab is periodic in its plane, so two bonded atoms may be printed a cell apart. The minima and saddles are r²SCAN+rVV10's.", "the path's start": "Co49 -3.74 9.27 12.07; Co52 -2.47 7.07 12.07; Co53 -1.20 9.27 12.07; Co63 -3.70 4.97 11.97; Co64 -4.96 7.10 11.97; B65 -2.47 8.53 13.51; H66 -2.47 7.31 13.84; H67 -3.52 9.14 13.85; H68 -1.41 9.14 13.85", "the saddle": "Co49 -3.73 9.30 12.06; Co52 -2.46 7.08 12.05; Co53 -1.25 9.22 12.05; Co63 -3.69 4.98 12.01; Co64 -4.94 7.09 12.03; B65 -2.77 8.37 13.55; H66 -3.42 6.81 13.29; H67 -3.83 9.13 13.69; H68 -2.31 8.27 14.65", "the path's end": "Co49 -3.73 9.29 12.06; Co52 -2.45 7.12 12.10; Co53 -1.22 9.23 12.03; Co63 -3.69 4.97 12.02; Co64 -4.94 7.09 12.02; B65 -2.58 8.74 13.53; H66 -3.67 6.35 13.03; H67 -3.76 9.29 13.70; H68 -2.10 8.55 14.61"}, "run_times": ["search for the step's paths with the learned potential PET-OMat and D3(BJ) (68 atoms): 485 s on 16 vCPUs (Intel Xeon).", "first guesses at the step's saddles with the learned potential PET-OMat and D3(BJ) (68 atoms): 112 s on 16 vCPUs (Intel Xeon).", "searches for saddles and their ends with a learned potential, and not DFT, 3 runs (68 atoms): 11 to 60 s each on one shared H100.", "turning groups about their bonds, with no energies: 3 s on 4 vCPUs (AMD EPYC).", "relaxations with a learned potential, and not DFT, 2 runs (68 atoms): 16 to 26 s each on one shared H100.", "checks of the proposed structures with the learned potential PET-OMat and D3(BJ), 2 runs (68 atoms): 11 to 61 s each on 8 vCPUs (AMD EPYC, Intel Xeon).", "r²SCAN+rVV10 relaxation in our DFT code, with the learned potential PET-OMat choosing the steps, 7 runs (64 to 68 atoms): 339 to 693 s each on 16 vCPUs (AMD EPYC, Intel Xeon).", "r²SCAN+rVV10 single point in our DFT code, with a search for lower electronic states, 10 runs (64 to 68 atoms): 254 to 1,176 s each on 16 vCPUs (AMD EPYC, AMD EPYC 9755, Intel Xeon).", "r²SCAN+rVV10 relaxation of a molecule in our DFT code, with the learned potential PET-MAD choosing the steps (4 atoms): 14 s on 8 vCPUs (AMD EPYC).", "r²SCAN+rVV10 single point of a molecule in our DFT code, with a search for lower electronic states (4 atoms): 16 s on 8 vCPUs (AMD EPYC).", "r²SCAN+rVV10 search for saddles and their ends in our DFT code, with the learned potential PET-OMat choosing the steps (68 atoms): 10,727 s on 16 vCPUs (AMD EPYC).", "search for the lowest product with the learned potential PET-OMat and D3(BJ) (68 atoms): 102 s on 16 vCPUs (AMD EPYC).", "rev-vdW-DF2 single point in our DFT code, with a search for lower electronic states, 2 runs (64 to 68 atoms): 132 to 248 s each on 16 vCPUs (AMD EPYC).", "RPBE single point in our DFT code, with a search for lower electronic states, 2 runs (64 to 68 atoms): 241 to 331 s each on 16 vCPUs (Intel Xeon).", "rev-vdW-DF2 single point of a molecule in our DFT code, with a search for lower electronic states (4 atoms): 22 s on 8 vCPUs (AMD EPYC 9755).", "RPBE single point of a molecule in our DFT code, with a search for lower electronic states (4 atoms): 10 s on 8 vCPUs (AMD EPYC 9755).", "rev-vdW-DF2 single points on 3 structures in our DFT code, with a search for lower electronic states (68 atoms): 1,068 s on 16 vCPUs (Intel Xeon).", "RPBE single points on 3 structures in our DFT code, with a search for lower electronic states (68 atoms): 775 s on 16 vCPUs (Intel Xeon).", "r²SCAN+rVV10 force constants by finite differences in our DFT code, 4 runs (64 to 68 atoms): 539 to 3,072 s each on 16 vCPUs (AMD EPYC, Intel Xeon).", "r²SCAN+rVV10 force constants by finite differences in our DFT code (4 atoms): 91 s on 8 vCPUs (AMD EPYC 9755)."]}